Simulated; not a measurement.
{"formula": "CaFeRuAs2", "space_group": "I-4m2", "property": "electric field gradients and quadrupole couplings", "method": {"name": "r²SCAN", "program": "dft", "known_error": "In our tests on 74 crystals, none a known magnet or with a U, 83 quadrupole couplings lay typically 10% from the measured ones, but small ones can be far off, and in four salts with nearly degenerate d orbitals Fe's Mössbauer splittings were mostly 1.6 to 3 times too large."}, "notes": ["The gradients are for atoms at rest. Vzz is the tensor's principal value of largest size. A coupling is the size of eQVzz/h, for the isotope's tabulated quadrupole moment Q (Stone, IAEA, INDC(NDS)-0833, 2021).", "The gradients are those of the magnetic state, whose order, uneven filling of the orbitals or slight distortion can give a site a gradient or an asymmetry that the structure's symmetry forbids. Where it makes a site's atoms differ, the largest is given. An NQR line leaves out the hyperfine field of that order, which would split it.", "The remaining notes are on the crystal's structure and ground state.", "r²SCAN puts the magnetic metals Cr, Fe and Co too low in energy beside many of their compounds, so one that has been made can seem unstable, most of all where that element is among its competing phases.", "r²SCAN can give a metal moments that are too large, or that the real one lacks, and can choose the wrong order."], "caution": "Some of these results are doubtful; see the notes after them.", "values": {"sites": {"Ca": {"Vzz_1e21_V_per_m2": -0.99, "asymmetry": 0.14, "isotope": "43Ca", "quadrupole_coupling_size_MHz": 0.974, "highest_NQR_line_MHz": 0.208}, "Fe": {"Vzz_1e21_V_per_m2": 2.12, "asymmetry": 0.08}, "Ru": {"Vzz_1e21_V_per_m2": 3.31, "asymmetry": 0.11, "isotope": "101Ru", "quadrupole_coupling_size_MHz": 36.9, "highest_NQR_line_MHz": 11.0}, "As": {"Vzz_1e21_V_per_m2": -3.0, "asymmetry": 0.9, "Vzz_axis": "at right angles to c", "isotope": "75As", "quadrupole_coupling_size_MHz": 22.6, "highest_NQR_line_MHz": 12.7}}}, "structure": {"cell": {"a": 3.952, "c": 11.835}, "sites": [["Ca", "2a", 0, 0, 0], ["Fe", "2c", 0, 0.5, 0.25], ["Ru", "2d", 0, 0.5, 0.75], ["As", "4e", 0, 0, 0.3685]], "relaxed_in": "r²SCAN", "starting_structure": "a calculated one from the Open Quantum Materials Database"}, "ground_state": {"method": "r²SCAN", "program": "dft", "energy_above_hull_meV_per_atom": 87, "magnetic_order": "antiferromagnetic"}, "notes_on_the_results": {"notes": ["By Löwdin's projections, As's p orbital along the axis of Vzz holds 1.34 electrons, and the two across it 1.24 each on average. These counts move charge from anions to cations, so they compare only between sites with like neighbours, and to about 0.03 electron. In our tests an imbalance of under 0.2 electron followed the gradient poorly.", "At Ca, Fe and Ru, a coarser mesh of k-points may change the gradient by up to a quarter, or by 0.04 × 10²¹ V/m² where it is small.", "Where the asymmetry is near 1, Vzz's sign and axis say little.", "The remaining notes are on the crystal's structure and ground state.", "In its magnetic order, a distortion strains the crystal by up to 0.3%, which is averaged out in the structure that is given."]}, "run_times": {"this_property": ["r²SCAN single point with electric field gradients, 2 runs (10 atoms, spin-polarised): 2.1 min (1,024 k-points) and 4.8 min (2,200 k-points) on 16 vCPUs.", "r²SCAN single point (10 atoms, 504 k-points, spin-polarised): 75 s on 16 vCPUs (AMD EPYC).", "Together these used 2.2 vCPU-hours."]}}